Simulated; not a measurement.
{"formula": "MoN", "space_group": "P6_3/mmc", "property": "dilute substitutional solute", "of": {"solute": "Pt"}, "method": {"name": "r²SCAN supercell, relaxed in a fixed cell and corrected for its strain", "program": "dft", "known_error": "In pure non-magnetic metals, plain r²SCAN missed 22 measured heats of solution by 0.13 eV on average and up to 0.5, 32 changes of volume by 0.6 Å³ and up to 3.8, with transition metals' the worst, and 18 bindings with a vacancy by 0.07 eV and up to 0.2, and all three heats at saturation were 0.3 to 0.7 eV too high; no compound was checked."}, "notes": ["One atom of Pt took the place of one of Mo or N in a supercell of 64 atoms that repeats every 9.4 Å, and the atoms were relaxed in the fixed cell. Each of two unlike sites was calculated.", "No site between the atoms was calculated. Each relaxation kept its starting symmetry, so a lower form with less would have been missed. Zero-point motion and the entropy of vibrations are left out.", "The remaining notes are on the crystal's structure and ground state.", "A measured crystal that otherwise matches it is reported with a distortion to a lower symmetry, which the calculated one lacks."], "caution": "The crystal's structure or ground state is in some doubt; see the notes after the results.", "values": {"heat_of_solution_from_its_element_eV": null, "heat_of_solution_at_saturation_eV": null, "change_of_volume_Å3_per_solute_atom": null}, "structure": {"cell": {"a": 2.847, "c": 5.673}, "sites": [["Mo", "2a", 0, 0, 0], ["N", "2c", "1/3", "2/3", 0.25]], "relaxed_in": "r²SCAN", "starting_structure": "a calculated one from the Materials Project"}, "ground_state": {"method": "r²SCAN", "program": "dft", "energy_above_hull_meV_per_atom": 60, "magnetic_order": "none"}, "notes_on_the_results": {"notes": ["With the Pt on Mo, a check fails. The crystal itself has a lower form, into which the defect lets it relax. With the atom put back, the supercell of 64 atoms relaxes to 4 meV per atom under the crystal, or 0.24 eV in all. There Mo has moved furthest, by 0.10 Å, and to within 0.1 Å the space group is Pmna. In a metal, so small a gain may come from the sampling of k-points. So the numbers below are only as calculated, and none counts as a value.", "Its heat of solution on Mo is 3.51 eV, counted from fcc Pt (space group Fm-3m). That is for the growth of the host that favours the solute most, with a chemical potential, counted from the element at 0 K, of 0.00 eV for Mo, in equilibrium with solid Mo₅N₆ (structure by analogy). It would be 4.03 eV on N, in the growth that favours each. At saturation the heat on Mo is 4.21 eV, with chemical potentials, counted from the elements at 0 K, of −0.70 eV for Pt and 0.00 eV for Mo, in equilibrium with solid Mo₅N₆ (structure by analogy) and solid MoPt from the Materials Project. That heat depends on how stable solid Mo₅N₆ really is, for which only a predicted structure was used. The higher that is, the less dissolves. The host lies 60 meV per atom above its competing phases, which set the chemical potentials. Its own atoms' are on average that much higher, and one element's may be several times that, which would shift the heats.", "Relaxing moves the nearest atoms: 6 N by 0.10 Å outwards on average. By the cell's stress and the host's bulk modulus, each atom of Pt would swell the crystal by 4.4 Å³, or 44% of a mean atom's volume. For the fixed cell's strain, 0.02 eV has been taken off its energy there. The Pt has next to no moment.", "The remaining notes are on the crystal's structure and ground state.", "Another structure of this formula, a measured one (COD 1532798) in space group P6_3mc, lies 27 meV per atom below the crystal."]}, "run_times": {"this_property": ["Choice of a supercell: 3 s on 16 vCPUs (AMD EPYC).", "r²SCAN single point, 3 runs (4 atoms, 3,456 k-points): 14 to 17 s each on 4 vCPUs (AMD EPYC), summing to 48 s.", "r²SCAN single point, 6 runs (64 atoms): from 37 s (3×3×3 k-mesh, spin-polarised) to 4.3 min (6×6×6 k-mesh) on 16 vCPUs (AMD EPYC), summing to 12 min.", "r²SCAN relaxation in a fixed cell, 4 runs (64 atoms, 3×3×3 k-mesh): from 39 s (6 steps) to 2.1 min (10 steps) on 16 vCPUs (AMD EPYC), summing to 4.6 min.", "Together these used 4.5 vCPU-hours.", "Its runs, timed or not, include those on the perfect crystal, but not any shared ones behind its elements' energies and its competing phases."]}}